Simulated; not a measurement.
{"formula": "SrPdSn3", "space_group": "I4mm", "property": "surface energy and work function", "of": {"face": "(0 0 1)", "terminations": ["Sr, with Sn at 0.96 Å beneath it as cut", "Pd, with 2 Sn at 1.17 Å beneath it as cut"]}, "method": {"name": "r²SCAN on a slab", "program": "dft", "known_error": "In our r²SCAN tests, work functions were 0.2 eV too low on average and up to 0.7 (37 faces of 16 crystals), and five elements' mean surface energies within 21% of measurement; compounds' are untested."}, "notes": ["The surface stress is rough: in our test on one face of a metal, it went from 0.8 to 1.9 N/m with the mesh and the thickness.", "The cut breaks 17.1 Sr–Pd (3.79 Å), 17.1 Sr–Sn (3.72 Å) and 4.3 Pd–Sn (2.61 Å) bonds per nm², for the two new faces together.", "The slab's two sides differ, so its energy and stress are their means, and any pair of numbers is in the order of the terminations.", "The slab is bare and stoichiometric. A learned potential (PET-OMat) chose its cut and starting positions, from which r²SCAN relaxed it, with its middle held. A reconstruction may have been missed, and no other thickness was tried.", "The values leave out spin–orbit coupling."], "values": {"mean_surface_energy_J_per_m2": 0.76, "work_function_eV": [2.49, 4.52], "mean_tensile_surface_stress_averaged_over_directions_N_per_m": -0.2, "outer_atoms_move_out_from_slab_middle_A": [{"Sr": -0.41}, {"Pd": -0.13}]}, "structure": {"cell": {"a": 4.831, "c": 11.286}, "sites": [["Sr", "2a", 0, 0, 0], ["Pd", "2a", 0, 0, 0.3535], ["Sn", "2a", 0, 0, 0.585], ["Sn", "4b", 0, 0.5, 0.2498]], "relaxed_in": "r²SCAN", "starting_structure": "a measured one from the Crystallography Open Database", "slab": {"atoms": 15, "thickness_A": 16.9, "surface_cell": {"a": 4.83, "b": 4.83, "gamma": 90.0}}}, "ground_state": {"method": "r²SCAN", "program": "dft", "energy_above_hull_meV_per_atom": 0, "magnetic_order": "none"}, "notes_on_the_results": {"notes": ["Another cut of this face gives 0.81 J/m², as the mean of its two sides."]}, "run_times": {"this_property": ["The learned potential PET-OMat, first guess at the structure, which DFT may not use (5 atoms): 8 s on 4 vCPUs (AMD EPYC).", "The learned potential PET-OMat, screening and relaxations of candidate slabs, 3 runs (at most 112 atoms): from 29 s (1 face) to 99 s (12 faces) on 16 vCPUs, summing to 2.7 min.", "r²SCAN relaxation in a fixed cell, 5 runs (cell with vacuum): from 30 s (15 atoms, 64 k-points, 6 steps) to 2.2 min (40 atoms, 24 k-points, 5 steps) on 16 vCPUs (AMD EPYC), summing to 6.8 min.", "r²SCAN single point, 7 runs: from 20 s (15 atoms, 144 k-points, cell with vacuum) to 3.2 min (40 atoms, 54 k-points, cell with vacuum) on 16 vCPUs (AMD EPYC), summing to 11 min.", "r²SCAN single point, 3 runs (5 atoms): from 40 s (12×12×12 k-mesh) to 2.9 min (1,656 k-points) on 4 vCPUs (AMD EPYC), summing to 5.7 min.", "Together these used 5.8 vCPU-hours.", "These runs were for 5 cuts of its faces together."]}}